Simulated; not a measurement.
{"material": "amorphous Pr₀.₈Zr₀.₂O₁.₆ on 4H-SiC", "family": "amorphous insulators on GaN and silicon carbide", "design": {"channel": "4H-SiC", "host": "Pr", "guest": "Zr", "share": 0.2, "nitrogen": 0}, "what": "one cell of amorphous Pr₀.₈Zr₀.₂O₁.₆", "formula": "Pr28Zr7O56", "method": "Quenched from the melt with the learned potential PET-MAD, which also gave the vibrations, and relaxed with its cell in r²SCAN (our DFT code). The gap with vibrations is from one snapshot, so its difference from the gap at rest is noisy. A gap is at Γ. It passes over one filled level for every 20 anions, and up to as many empty ones that are spread over fewer than ten atoms. The optical permittivity is from r²SCAN in VASP.", "check_against_measurements": {"summary": "Barriers for holes were compared with 18 photoemission values from three groups, mostly of simple oxides on GaN. A change of insulator within one group's values was 0.63 eV off, against 1.03 eV for predicting no change, but among the metal oxides alone it was hardly better than predicting no change. Barriers for electrons failed the same check (1.6 eV off, no better than no change), and oxynitrides, the interface's own dipole and the other properties are unchecked.", "properties": {"barrier for holes": {"bar": "missed, with an error in a change of 0.63 eV, where 0.5 was allowed and predicting no change gives 1.03", "least_change_taken_as_resolved": "0.65 eV"}}, "failed": {"barrier for electrons": "an error in a change of 1.63 eV, against a bar of 0.50 and 1.60 for predicting no change"}}, "known_limit": "Against 12 measured cases on GaN and SiC, ten of this method's conduction edges were within about 0.8 eV, as often high as low. MgO's was about 3 eV too low, and that of an oxide of Al and Ti 1.5 eV too high. So a change in the barrier for electrons between insulators was no better than predicting none. Where our DFT code holds a lanthanide's 4f shell in the core, it uses pslibrary's PAW files with an added f projector. That projector was set by agreement with VASP, so a repeat in VASP isn't wholly independent.", "caveats": ["The learned potential treated Pr as La. DFT has Pr with its 4f shell in the core, so the edges leave out any 4f levels.", "By our own rule, a cell is partly crystallised if its cations' strongest Bragg peak is over half a perfect crystal's. Glassy ones have 0.15 to 0.4 of it, and some lie between.", "The hybrid's gaps of these glasses can miss those of real films by about 2 eV either way. Silica's is 9.9 eV against a measured 8.9 (Afanas'ev and Stesmans, 2000), and MgO's barriers on GaN are 2.3 eV for holes and 0.1 for electrons, against a measured 1.2 and 2.8 (Supardan and colleagues, 2019)."], "quench_ps": 13.8, "partly_crystallised": false, "density_g_cm3": 6.355, "optical_permittivity_zz": 4.332, "gap_ev": {"r2scan": 4.03, "hse06": 5.013, "dielectric_dependent_pbe0": 5.588, "dielectric_dependent_pbe0_with_vibrations": 5.411}, "cations": {"Pr": {"anions_around": 6.75, "median_bond_angstrom": 2.464}, "Zr": {"anions_around": 5.714, "median_bond_angstrom": 2.097}}, "largest_force_left_ev_angstrom": 0.05, "structure_from_learned_potential": {"lattice_angstrom": [[11.37, 0.0, 0.0], [0.0, 11.37, 0.0], [0.0, 0.0, 11.37]], "sites_fractional": [["Pr", 0.7152, 0.369, 0.2718], ["O", 0.6431, 0.1815, 0.2429], ["Zr", 0.7442, 0.66, 0.4285], ["Pr", 0.9767, 0.2785, 0.9702], ["O", 0.8644, 0.4338, 0.9102], ["Pr", 0.7752, 0.827, 0.1729], ["Pr", 0.4834, 0.7473, 0.2626], ["Pr", 0.9543, 0.2828, 0.5906], ["O", 0.2747, 0.0892, 0.4348], ["Pr", 0.3912, 0.4493, 0.3609], ["O", 0.469, 0.1117, 0.9911], ["O", 0.9654, 0.1788, 0.7887], ["Pr", 0.664, 0.342, 0.8715], ["Zr", 0.5368, 0.5463, 0.0204], ["O", 0.1465, 0.9188, 0.615], ["O", 0.2422, 0.6165, 0.399], ["O", 0.7884, 0.2664, 0.4476], ["Pr", 0.0794, 0.017, 0.184], ["O", 0.637, 0.7928, 0.4084], ["O", 0.4553, 0.0269, 0.6349], ["Pr", 0.8071, 0.0499, 0.7998], ["O", 0.1548, 0.7174, 0.9231], ["Pr", 0.3114, 0.2507, 0.0594], ["O", 0.7695, 0.9173, 0.9727], ["O", 0.7103, 0.8949, 0.671], ["Zr", 0.1096, 0.0444, 0.4771], ["Zr", 0.5659, 0.9014, 0.5586], ["O", 0.9672, 0.7792, 0.124], ["Pr", 0.8629, 0.5527, 0.0752], ["Pr", 0.3292, 0.2177, 0.5824], ["O", 0.2791, 0.6018, 0.6684], ["Pr", 0.3305, 0.7563, 0.798], ["O", 0.0202, 0.4396, 0.453], ["Pr", 0.8103, 0.0739, 0.3798], ["O", 0.7845, 0.1913, 0.9556], ["O", 0.5114, 0.8937, 0.8777], ["Zr", 0.456, 0.0633, 0.8147], ["Pr", 0.6607, 0.0803, 0.0729], ["O", 0.1947, 0.4, 0.9615], ["Pr", 0.238, 0.5813, 0.0846], ["O", 0.0992, 0.9633, 0.9911], ["O", 0.8706, 0.7948, 0.3979], ["O", 0.4273, 0.8822, 0.4188], ["O", 0.5419, 0.9241, 0.1779], ["O", 0.6256, 0.0484, 0.4688], ["O", 0.6174, 0.1503, 0.774], ["O", 0.6391, 0.6963, 0.066], ["O", 0.8821, 0.6853, 0.8961], ["O", 0.7704, 0.6466, 0.6044], ["O", 0.9667, 0.9042, 0.7963], ["Pr", 0.8905, 0.5399, 0.7451], ["Pr", 0.6746, 0.7759, 0.8605], ["O", 0.3869, 0.6109, 0.9237], ["Pr", 0.069, 0.3463, 0.272], ["O", 0.3224, 0.1952, 0.7973], ["O", 0.6041, 0.5355, 0.4274], ["O", 0.2722, 0.3787, 0.2172], ["O", 0.8904, 0.3571, 0.1683], ["O", 0.1049, 0.2058, 0.1099], ["O", 0.3013, 0.9576, 0.8444], ["O", 0.1173, 0.8897, 0.371], ["Pr", 0.3154, 0.4277, 0.8071], ["O", 0.3009, 0.0671, 0.1737], ["O", 0.1311, 0.1725, 0.6052], ["O", 0.4815, 0.7564, 0.6391], ["O", 0.2651, 0.3947, 0.5109], ["O", 0.4636, 0.3869, 0.9546], ["O", 0.7658, 0.3738, 0.6821], ["O", 0.0224, 0.1452, 0.3549], ["O", 0.6715, 0.4422, 0.0772], ["O", 0.3062, 0.768, 0.1656], ["Pr", 0.0367, 0.6914, 0.3206], ["Pr", 0.93, 0.836, 0.6005], ["O", 0.4751, 0.2671, 0.4287], ["O", 0.9272, 0.0377, 0.5543], ["O", 0.0665, 0.4414, 0.6939], ["Pr", 0.3576, 0.9254, 0.0483], ["Pr", 0.1318, 0.0482, 0.7828], ["Pr", 0.5657, 0.5608, 0.6415], ["Zr", 0.1479, 0.5233, 0.5546], ["Pr", 0.2666, 0.7945, 0.502], ["O", 0.0577, 0.5442, 0.1753], ["O", 0.0552, 0.6806, 0.544], ["O", 0.4914, 0.3786, 0.6764], ["O", 0.6285, 0.5651, 0.8421], ["Pr", 0.4546, 0.0744, 0.327], ["O", 0.4446, 0.5568, 0.1737], ["O", 0.8491, 0.0096, 0.1938], ["Zr", 0.0108, 0.8105, 0.9474], ["Pr", 0.624, 0.2413, 0.5751], ["O", 0.8114, 0.5978, 0.2762]]}, "structure_after_r2scan": {"lattice_angstrom": [[10.845, -0.284, -0.22], [-0.284, 11.511, 0.181], [-0.22, 0.181, 11.484]], "sites_fractional": [["Pr", 0.6982, 0.3607, 0.2503], ["O", 0.6398, 0.1618, 0.237], ["Zr", 0.7561, 0.6149, 0.4278], ["Pr", 0.9637, 0.2792, 0.9685], ["O", 0.8516, 0.4357, 0.9091], ["Pr", 0.768, 0.8039, 0.2051], ["Pr", 0.4468, 0.7403, 0.2828], ["Pr", 0.966, 0.2889, 0.6017], ["O", 0.2846, 0.0665, 0.4421], ["Pr", 0.3955, 0.4444, 0.3604], ["O", 0.4961, 0.1722, 0.9724], ["O", 0.974, 0.1784, 0.7853], ["Pr", 0.644, 0.3383, 0.8696], ["Zr", 0.5277, 0.5619, 0.0195], ["O", 0.1413, 0.9335, 0.6201], ["O", 0.2915, 0.6457, 0.4255], ["O", 0.8135, 0.2887, 0.4342], ["Pr", 0.0712, 0.0183, 0.1852], ["O", 0.6445, 0.7291, 0.3638], ["O", 0.4278, 0.0172, 0.6475], ["Pr", 0.7997, 0.0455, 0.7992], ["O", 0.1307, 0.7072, 0.9218], ["Pr", 0.3003, 0.2542, 0.0634], ["O", 0.811, 0.909, 0.9695], ["O", 0.7199, 0.8885, 0.6773], ["Zr", 0.099, 0.0507, 0.476], ["Zr", 0.5615, 0.929, 0.5859], ["O", 0.9532, 0.7593, 0.1269], ["Pr", 0.852, 0.5541, 0.0678], ["Pr", 0.3474, 0.2073, 0.5747], ["O", 0.3202, 0.5722, 0.693], ["Pr", 0.2877, 0.7473, 0.7883], ["O", 0.0548, 0.5011, 0.4211], ["Pr", 0.8043, 0.0956, 0.3727], ["O", 0.7692, 0.1817, 0.9447], ["O", 0.5795, 0.9589, 0.8944], ["Zr", 0.4658, 0.0774, 0.8244], ["Pr", 0.6664, 0.0547, 0.0681], ["O", 0.1588, 0.3868, 0.9479], ["Pr", 0.2325, 0.5645, 0.0585], ["O", 0.1088, 0.9544, 0.9975], ["O", 0.8914, 0.7477, 0.3974], ["O", 0.4641, 0.8863, 0.4317], ["O", 0.522, 0.9067, 0.1759], ["O", 0.6296, 0.0717, 0.4897], ["O", 0.6144, 0.1598, 0.7373], ["O", 0.6704, 0.6862, 0.0596], ["O", 0.8643, 0.6865, 0.8838], ["O", 0.7839, 0.6415, 0.6065], ["O", 0.9688, 0.9055, 0.7898], ["Pr", 0.9061, 0.5441, 0.7498], ["Pr", 0.6642, 0.7751, 0.8637], ["O", 0.4058, 0.6983, 0.957], ["Pr", 0.0545, 0.3525, 0.2686], ["O", 0.3128, 0.1897, 0.7902], ["O", 0.6057, 0.4895, 0.4599], ["O", 0.2654, 0.3783, 0.2113], ["O", 0.8758, 0.3436, 0.1559], ["O", 0.094, 0.2038, 0.1129], ["O", 0.3198, 0.9468, 0.8535], ["O", 0.1126, 0.8999, 0.3714], ["Pr", 0.2828, 0.393, 0.7879], ["O", 0.3039, 0.0624, 0.1641], ["O", 0.1394, 0.1768, 0.5962], ["O", 0.4764, 0.7758, 0.6658], ["O", 0.2808, 0.3995, 0.5229], ["O", 0.4012, 0.4341, 0.9621], ["O", 0.7942, 0.3722, 0.6819], ["O", 0.0241, 0.1524, 0.3488], ["O", 0.6471, 0.4348, 0.0633], ["O", 0.25, 0.7495, 0.1787], ["Pr", 0.0673, 0.6859, 0.2963], ["Pr", 0.9285, 0.8269, 0.5997], ["O", 0.4735, 0.266, 0.406], ["O", 0.9187, 0.0236, 0.5368], ["O", 0.0799, 0.4452, 0.6792], ["Pr", 0.3281, 0.8967, 0.0512], ["Pr", 0.138, 0.0458, 0.7843], ["Pr", 0.5338, 0.5717, 0.6486], ["Zr", 0.1781, 0.5449, 0.5504], ["Pr", 0.2716, 0.842, 0.5063], ["O", 0.0565, 0.5359, 0.1603], ["O", 0.1129, 0.6976, 0.6083], ["O", 0.4985, 0.3722, 0.6924], ["O", 0.6037, 0.5682, 0.8424], ["Pr", 0.4594, 0.0687, 0.319], ["O", 0.4477, 0.5643, 0.182], ["O", 0.8417, 0.9957, 0.2062], ["Zr", 0.9818, 0.8189, 0.9501], ["Pr", 0.6404, 0.2846, 0.5604], ["O", 0.7996, 0.5527, 0.2735]]}, "run_times": ["r²SCAN and HSE06 on the channel's crystal in our DFT code (8 atoms): 8 s on 16 vCPUs (Intel Xeon).", "melt, quench and vibrations of the glass with PET-MAD, 6 runs (91 atoms): 1,418 to 2,698 s each on 4 vCPUs (AMD EPYC).", "r²SCAN relaxation of the glass in our DFT code, 6 runs (91 atoms): 192 to 502 s each on 16 vCPUs (AMD EPYC, Intel Xeon).", "levels of the glass in our DFT code, once with HSE06 and twice with dielectric-dependent PBE0, 6 runs (91 atoms): 203 to 387 s each on 16 vCPUs (AMD EPYC, Intel Xeon).", "melt and quench of the insulator on the channel with PET-MAD, 10 runs (271 atoms): 1,052 to 3,157 s each on 16 vCPUs (AMD EPYC).", "r²SCAN relaxation of the stack in our DFT code, 10 runs (367 atoms): 281 to 550 s each on 16 vCPUs (AMD EPYC, Intel Xeon)."]}